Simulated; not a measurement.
{"formula": "AgBiCr2O8", "space_group": "I-4", "property": "point defect", "of": {"defect": "Pb on Bi's site"}, "method": {"name": "DD-RSH-CAM supercell at one k-point, with the atoms held where r²SCAN left them after a search in PBEsol, and corrected for its size", "program": "VASP 6.6.1, with our DFT code for the band gap and the permittivities, and pydefect 0.10.1 for the correction", "known_error": "Four deep acceptors' levels were 0.4 to 1.2 eV deeper than measured."}, "notes": ["Charges from +1 to −1 were calculated, in a supercell of 60 atoms whose images lie 9.9 Å apart. There, at one mean-value k-point, away from Γ, VASP relaxed ten defect structures with PBEsol, and then, with r²SCAN, the best at each charge that the defect held. A relaxation stops, often at its first step in the second functional, once it is predicted to gain under 4 meV more in the first or 8 meV in the second, and that gain is counted. One that runs out of steps may have up to 50 meV left. The size correction (after Kumagai and Oba) uses a static permittivity taken as 139 to over 200 by axis. In our DFT code's perturbation theory with r²SCAN a polar vibration is imaginary, at 24i cm⁻¹, so the crystal has no static permittivity of its own, and that vibration is taken as real and very soft.", "Spin–orbit coupling is left out, and could move a level in the 6p shell of Pb by half an eV or more, though hardly one in its 6s shell.", "Only the nearest neighbours are listed, so longer bonds may be left out.", "The remaining notes are on the crystal's structure and ground state.", "The gap in r²SCAN is typically 20 to 30% too narrow, by our tests.", "With spin–orbit coupling a gap in r²SCAN is usually too narrow, so it needn't be nearer the real one than the gap without."], "caution": "Some of these results are doubtful; see the notes after them.", "values": {"host_band_gap_eV": 3.3, "stable_charges": null, "transition_levels": [{"charges": "+1/-1", "above_valence_band_eV": null, "below_conduction_band_eV": null}]}, "structure": {"cell": {"a": 5.069, "c": 11.626}, "sites": [["Ag", "2a", 0, 0, 0], ["Bi", "2c", 0, 0.5, 0.25], ["Cr", "2b", 0, 0, 0.5], ["Cr", "2d", 0, 0.5, 0.75], ["O", "8g", 0.1232, 0.2398, 0.4201], ["O", "8g", 0.1295, 0.7435, 0.8259]], "relaxed_in": "r²SCAN", "starting_structure": "a measured one from the Crystallography Open Database"}, "ground_state": {"method": "r²SCAN", "program": "our DFT code", "energy_above_hull_meV_per_atom": 0, "magnetic_order": "none"}, "notes_on_the_results": {"notes": ["By its imaginary polar vibration the perfect crystal would distort at 0 K, and these numbers are for the undistorted form.", "VASP then ran DD-RSH-CAM on three of the defect's structures and on the perfect cell, with the atoms held. Those are the states that were stable in r²SCAN or might become so, and the hybrid hasn't tested any other charge. The valence-band top is the perfect cell's highest level, moved by r²SCAN's step from its k-point to the true top, and the gap of 3.3 eV is DD-RSH-CAM's by our DFT code. These values leave out spin–orbit coupling, which narrows the ground state's gap by 0.21 eV. DD-RSH-CAM's share of exact exchange falls from 100% at short range to 15% at long range, which is the inverse of the crystal's electronic permittivity, and is half way between at 0.3 Å. Where a band edge is made of d levels whose shell isn't full, DD-RSH-CAM's gap can be far too wide: by 1 to 3 eV in the monoxides from MnO to NiO (Liu et al., 2020, J. Phys.: Condens. Matter 32, 015502). In our tests it is 0.7 eV too wide in TiO₂, whose shell is empty, and in LiCoO₂, whose cobalt has no moment, it is 6.5 eV where HSE06 gives 4.2.", "The study in r²SCAN has these doubts. A hole traps itself beside it by 0.50 eV, and in the perfect crystal by 0.42 eV, so the defect hardly binds it, and the energy and levels at a charge of 0 aren't counted. The hybrid ran only on its structures, so a level beside a charge of 0 isn't settled here either.", "As the Fermi level rises through the gap, the defect's charge seems to go from +1 to −1. (+1/−1) isn't settled, and came out 0.97 eV above the valence-band top and 2.33 eV below the conduction-band bottom. It takes more than one electron at once (negative U), and there the charge 0 lies 0.14 eV higher.", "Counting from the valence-band top, the study from r²SCAN's energies, in HSE06's gap of 2.5 eV, has (+1/0) unsettled at 0.25 eV; (0/−1) at 0.50 eV. That puts (0/−1) 2.05 eV below HSE06's conduction-band bottom. That study's energy at a charge of 0 isn't plain r²SCAN's, whose self-interaction tends to spread a carrier. The trapped hole's energy is taken from its orbital, as calculated in the same structure without that carrier. Not all of that study's levels are settled.", "At a charge of −1, it has 8 O at 2.53 to 2.57 Å, where Bi had 8 O at 2.45 Å. At a charge of +1, it has 8 O at 2.45 to 2.94 Å, where Bi had 8 O at 2.45 Å, and lies 0.4 Å off the site, and one O atom has moved 1.1 Å off its site, and two O have formed a bond of 1.46 Å.", "At a charge of +1, DD-RSH-CAM leaves a force of 1.8 eV/Å, net of any in the perfect cell, on an atom, so that state might gain up to some tenths of an eV by relaxing. With self-interaction taken out, the study in r²SCAN traps a hole 0.50 eV from the valence-band top, at a charge of 0. Methods can differ by half an eV or more on such a carrier, even on one structure."]}, "run_times": {"this_property": ["Our DFT code, r²SCAN DFPT permittivity and Born charges with their ground state (12 atoms, 128 k-points, further k-points of its own for the field's response): 10 s on 16 vCPUs (Intel Xeon).", "Our DFT code, RPA@r²SCAN dielectric matrix at one q-point with its ground state (12 atoms, 9 k-points, 1,341 empty bands, 150 eV screening cutoff): 63 s on 16 vCPUs (Intel Xeon).", "Our DFT code, DD-RSH-CAM single point (12 atoms, 75 k-points): 41 s on 16 vCPUs (Intel Xeon).", "Our DFT code, DD-RSH-CAM's screened stand-in single point with band energies (12 atoms, 75 k-points, bands at 5 k-points): 73 s on 16 vCPUs (Intel Xeon).", "Our DFT code, r²SCAN single point (12 atoms, 75 k-points): 8 s on 4 vCPUs (Intel Xeon).", "Our DFT code, HSE06 single point with band energies (12 atoms, 75 k-points, bands at 5 k-points): 2.1 min on 16 vCPUs (Intel Xeon).", "Our DFT code, r²SCAN single point with band energies (12 atoms, 128 k-points, bands at 4 k-points): 11 s on 4 vCPUs (Intel Xeon).", "Our DFT code, r²SCAN DFPT Γ-point phonons, permittivity and Born charges with their ground state (12 atoms, 128 k-points, further k-points of its own for the field's response): 30 s on 16 vCPUs (AMD EPYC).", "Our DFT code, r²SCAN DFPT Γ-point phonons with their ground state (12 atoms, 432 k-points): 62 s on 16 vCPUs (AMD EPYC).", "pydefect, finite-size charge corrections, 17 runs: 2 to 5 s each on 4 vCPUs, summing to 48 s.", "Its runs, timed or not, include those on the perfect crystal, and the semilocal search for the defect's structures."]}}